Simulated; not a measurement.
{"formula": "BaYb2CuO5", "space_group": "Pnma", "property": "a calculation that gave no result", "of": "relaxed structure and ground state", "method": {"name": "MS2", "program": "VASP 6.6.1", "in_general": "The crystal is relaxed with density functional theory in VASP, a plane-wave PAW code, using MS2, a meta-GGA functional, with spin. DFT starts from a learned potential's guess (PET-MAD or PET-OMat) where that lies near the starting structure, and from the starting structure too where the guess goes far. A few collinear magnetic orders are tried wherever a moment survives, and the relaxation keeps the starting symmetry unless such an order lowers it. All this is at 0 K, for perfectly ordered crystals, without zero-point energy, spin–orbit coupling, a Hubbard U or long-range dispersion forces. VASP gives the energies, forces and stresses, and our own optimiser moves the atoms and the cell, with the stress corrected for the finite cutoff. In our tests, runs on one structure settled in states up to 0.17 eV per atom apart, and volumes were up to 8% too small."}, "notes": ["Its times may leave out other runs that it had begun."], "structure": {"relaxed_in": null, "starting_structure": "a measured one from the Crystallography Open Database", "before_relaxation": {"space_group": "Pnma", "cell": {"a": 12.065, "b": 5.615, "c": 7.057}, "sites": [["Ba", "4c", 0.0952, 0.25, 0.0708], ["Yb", "4c", 0.2116, 0.25, 0.6176], ["Yb", "4c", 0.4262, 0.25, 0.8972], ["Cu", "4c", 0.3406, 0.25, 0.2874], ["O", "4c", 0.3989, 0.25, 0.5847], ["O", "8d", 0.0671, 0.5065, 0.6649], ["O", "8d", 0.2279, 0.0025, 0.3594]]}}, "notes_on_the_results": {"notes": ["It was stopped before it finished."]}, "run_times": {"this_calculation": ["The learned potential PET-MAD, first guess at the structure, which DFT may not use (36 atoms): 11 s on 4 vCPUs (Intel Xeon).", "VASP, MS2 single point (36 atoms, 12 k-points, spin-polarised, light settings): 4.3 h on 16 vCPUs (AMD EPYC).", "The learned potential PET-OMat, finite-difference Hessian to precondition DFT's relaxation (36 atoms): 11 s on 4 vCPUs (Intel Xeon).", "VASP, MS2 relaxation, unfinished (36 atoms, 48 k-points, spin-polarised): 5.0 h on 32 vCPUs (AMD EPYC).", "Together these used 228 vCPU-hours."]}}